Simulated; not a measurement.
{"formula": "Cr3AlC2", "space_group": "P6_3/mmc", "property": "orbital make-up of the electronic states", "method": {"name": "r²SCAN, with Löwdin's projections of the states", "program": "our DFT code", "known_error": "In our tests on 61 crystals, our DFT code and VASP agreed within 0.05 eV on a centre and 1 point on a share nine times in ten, but another choice of orbitals often changes a share by 10 to 60% of itself, and typically moves a centre by 0.1 eV, or by 0.3 for an early metal's d and 0.7 for a metal's p."}, "notes": ["Our DFT code projects the states on free atoms' orbitals, made orthogonal by Löwdin's method, and our own script averages over energy, so counts and shares are approximate.", "A shell's centre is the mean energy of the middle 80% of its filled states, over all its element's atoms, and its marks are the means around their 10% and 90% points. Its count includes its share of the bonds, so a formally empty shell has one too.", "Energies are from the Fermi level, and states are counted down to −17 eV. A shell may have gaps between its marks, so its centre is a mean and needn't be a level. Weight in a distant band can pull a mark far out, and the centre too.", "Densities of states are of both spins, and are converged to about 5%, except beside narrow peaks and in dips. Those at the Fermi level are averaged over about 0.1 eV, so beside a steep edge they take in its tail.", "The rest of the states lies in shells that aren't named, such as most elements' outer s, or in no orbital, as between the atoms. Most metals' empty p shells aren't projected on, so their neighbours' counts and shares take in part of that weight.", "The remaining notes are on the crystal's structure and ground state.", "r²SCAN puts the magnetic metals Cr, Fe and Co too low in energy beside many of their compounds, so one that has been made can seem unstable, most of all where that element is among its competing phases.", "r²SCAN can give a metal moments that are too large, or that the real one lacks, and can choose the wrong order."], "structure": {"cell": {"a": 2.95, "c": 17.325}, "sites": [["Cr", "2a", 0, 0, 0], ["Cr", "4f", "1/3", "2/3", 0.1262], ["Al", "2b", 0, 0, 0.25], ["C", "4f", "1/3", "2/3", 0.5693]], "relaxed_in": "r²SCAN", "starting_structure": "a calculated one from the Open Quantum Materials Database"}, "values": {"filled_shells": {"Cr 3d": {"electrons_per_atom": 5.0, "centre_eV": -2.68, "lower_mark_eV": -6.7, "upper_mark_eV": -0.4}, "Al 3p": {"electrons_per_atom": 2.2, "centre_eV": -3.45, "lower_mark_eV": -7.4, "upper_mark_eV": -1.1}, "C 2p": {"electrons_per_atom": 3.3, "centre_eV": -4.49, "lower_mark_eV": -6.4, "upper_mark_eV": -2.1}}, "states_at_the_fermi_level_per_eV_per_atom": 0.59, "mean_states_per_eV_per_atom_in_ranges_from_the_fermi_level": {"−1.5 to 0 eV": 0.66, "−0.3 to 0 eV": 0.8, "0 to 0.3 eV": 0.48, "0 to 1.5 eV": 0.45}, "shares_at_the_fermi_level_percent": {"Cr 3d": 80, "C 2p": 12, "Al 3p": 4, "the rest": 4}, "states_at_the_fermi_level_per_eV_per_atom_of_its_element": {"Cr 3d": 0.95, "Al 3p": 0.13, "C 2p": 0.21}}, "ground_state": {"method": "r²SCAN", "program": "our DFT code", "energy_above_hull_meV_per_atom": 36, "magnetic_order": "ferrimagnetic"}, "notes_on_the_results": {"notes": ["Within 1.5 eV of the Fermi level the density of states, per eV and atom and averaged over about 0.1 eV, is highest (0.91) at −0.25 eV. It stays above half of that from −1.88 to +0.83 eV, which reaches beyond those 1.5 eV. Within 1.5 eV of the Fermi level it is lowest (0.31) at +1.25 eV."]}, "run_times": {"this_property": ["Our DFT code, r²SCAN single point with density of states (12 atoms, 588 k-points, 2,704-point k-mesh for the density of states, spin-polarised): 26 s on 16 vCPUs (AMD EPYC)."]}}